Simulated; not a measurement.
{"material": "amorphous Al₀.₈Ba₀.₂O₁.₄ on 4H-SiC", "family": "amorphous insulators on GaN and silicon carbide", "design": {"channel": "4H-SiC", "host": "Al", "guest": "Ba", "share": 0.2, "nitrogen": 0}, "what": "band alignment of amorphous Al₀.₈Ba₀.₂O₁.₄ on 4H-SiC(0001)", "method": "The line-up is the mean of 10 stacks in r²SCAN, and the insulator's edges are the median of 6 vibrating cells in dielectric-dependent PBE0. All were quenched with the learned potential PET-MAD. The channel's edges are HSE06's, with spin–orbit coupling. The code is our DFT code, but for the channel's lattice and spin–orbit shift and the permittivity, which are VASP's. The interfaces are abrupt, with no interlayer. A stack has a gap if r²SCAN gives it over 0.3 eV at its one k-point. The others are averaged in, and the barriers are unsound if they are the majority. VASP is version 6.6.1, in our patched build r9 for the channel, and our patched build r10 for the permittivity. Stacks and cells of the glass are tested by their structures, with limits of our own, and those that fail are left out of the means. A stack fails if no chain of bonds leads through its insulator, if it holds a molecule of N₂, or if it partly crystallised. A cell of the glass fails for either of the last two reasons, and also counts as partly crystallised if neighbouring cations' bond-order vectors q₆ overlap by over 0.5 on average. One with a bond between two anions is also run in r²SCAN on 2×2×2 k-points, and fails unless it has a gap of at least 0.5 eV there. Any that fail several tests are counted under only one. The method's own check against measurements was made without these tests. PET-MAD gives forces in two ways, as the gradient of its energy and by a quicker direct prediction, which needn't agree with it. The glass alone was quenched with the gradient. The stacks, and the glasses in the method's own check against measurements, were quenched with the direct forces. On average, the middles of the stacks' films are 92% as dense as the glass. The optical permittivity is from r²SCAN in VASP.", "check_against_measurements": {"summary": "Barriers for holes were compared with 18 photoemission values from three groups, mostly of simple oxides on GaN. A change of insulator within one group's values was 0.63 eV off, against 1.03 eV for predicting no change, but among the metal oxides alone it was hardly better than predicting no change. Barriers for electrons failed the same check (1.6 eV off, no better than no change), and oxynitrides, the interface's own dipole and the other properties are unchecked.", "properties": {"barrier for holes": {"bar": "missed, with an error in a change of 0.63 eV, where 0.5 was allowed and predicting no change gives 1.03", "least_change_taken_as_resolved": "0.65 eV"}}, "failed": {"barrier for electrons": "an error in a change of 1.63 eV, against a bar of 0.50 and 1.60 for predicting no change"}}, "known_limit": "Against 12 measured cases on GaN and SiC, ten of this method's conduction edges were within about 0.8 eV, as often high as low. MgO's was about 3 eV too low, and that of an oxide of Al and Ti 1.5 eV too high. So a change in the barrier for electrons between insulators was no better than predicting none.", "caveats": ["By our own rule, a cell is partly crystallised if its cations' strongest Bragg peak is over half a perfect crystal's. Glassy ones have 0.15 to 0.4 of it, and some lie between.", "The hybrid's gaps of these glasses can miss those of real films by about 2 eV either way. Silica's is 9.9 eV against a measured 8.9 (Afanas'ev and Stesmans, 2000), and MgO's barriers on GaN are 2.3 eV for holes and 0.1 for electrons, against a measured 1.2 and 2.8 (Supardan and colleagues, 2019)."], "against_photoemission": "This very pair wasn't compared. In the check's Al₂O₃ on 4H-SiC, the insulator's conduction edge over the channel's valence edge is 0.82 eV below one group's measured value, and the barrier for holes is 0.71 eV above one group's measured value. This design may miss by another amount.", "percent_of_stacks_with_a_gap": 100.0, "channel_gap_ev": 3.137, "values": {"electron_barrier_ev": 0.908, "hole_barrier_ev": 2.924, "insulator_gap_ev": 6.968, "density_g_cm3": 3.348, "optical_permittivity": 2.614}, "standard_errors_of_sampling": {"electron_barrier_ev": 0.176, "hole_barrier_ev": 0.187, "insulator_gap_ev": 0.092, "density_g_cm3": 0.038, "optical_permittivity": 0.02}, "tests_of_the_structures": {"stacks": {"calculated": 10, "passed": 10}, "cells_of_the_glass": {"calculated": 6, "passed": 6}}, "definitions": "The barrier for holes is the channel's valence edge less the insulator's, and that for electrons is the insulator's conduction edge less the channel's. By our own rule, the glass's valence edge passes over one filled level for every 20 anions, which in oxides usually puts it 0.2 to 0.7 eV under the highest, and with nitrogen can put it further. Its conduction edge passes over up to as many empty levels that are spread over fewer than ten atoms.", "run_times": ["r²SCAN and HSE06 on the channel's crystal in our DFT code (8 atoms): 8 s on 16 vCPUs (Intel Xeon).", "melt and quench of the insulator on the channel with PET-MAD, 10 runs (288 atoms): 716 to 3,386 s each on 16 vCPUs (AMD EPYC, Intel Xeon).", "r²SCAN relaxation of the stack in our DFT code, 10 runs (384 atoms): 146 to 328 s each on 16 vCPUs (AMD EPYC, Intel Xeon).", "melt, quench and vibrations of the glass with PET-MAD, on its energy's gradient, 6 runs (120 atoms): 2,429 to 3,862 s each on 4 vCPUs (AMD EPYC, Intel Xeon).", "r²SCAN relaxation of the glass in our DFT code, 6 runs (120 atoms): 106 to 213 s each on 16 vCPUs (AMD EPYC, Intel Xeon).", "levels of the glass in our DFT code, once with HSE06 and twice with dielectric-dependent PBE0, 6 runs (120 atoms): 212 to 446 s each on 16 vCPUs (AMD EPYC)."]}